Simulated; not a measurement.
{"formula": "NaInSnS4", "space_group": "I-4", "property": "point defect", "of": {"defect": "interstitial H"}, "method": {"name": "HSE06 supercell at one k-point, with the atoms held where r²SCAN+rVV10 left them after a search in PBEsol, and corrected for its size", "program": "VASP 6.6.1, with our DFT code for the band gap and the permittivities, and pydefect 0.10.1 for the correction"}, "notes": ["Charges from +1 to −1 were calculated, in a supercell of 56 atoms whose images lie 12.8 Å apart. There, at one mean-value k-point, away from Γ, VASP relaxed ten defect structures with PBEsol, and then, with r²SCAN+rVV10, the best at each charge that the defect held. A relaxation stops, often at its first step in the second functional, once it is predicted to gain under 4 meV more in the first or 8 meV in the second, and that gain is counted. One that runs out of steps may have up to 50 meV left. The size correction (after Kumagai and Oba) uses a static permittivity of 7.5 to 9.8 by axis.", "VASP then ran HSE06 on four of the defect's structures and on the perfect cell, with the atoms held. Those are the states that were stable in r²SCAN or might become so, and the hybrid hasn't tested any other charge. The valence-band top is the perfect cell's highest level, moved by r²SCAN's step from its k-point to the true top, and the gap of 3.2 eV is HSE06's by our DFT code. These values leave out spin–orbit coupling, which hardly changes the ground state's gap.", "Only its likeliest places were calculated, so a lower one may have been missed. Only the nearest neighbours are listed, so longer bonds may be left out.", "The remaining notes are on the crystal's structure and ground state.", "The gap in r²SCAN+rVV10 is typically 20 to 30% too narrow, by our tests."], "caution": "Some of these results are doubtful; see the notes after them.", "values": {"host_band_gap_eV": 3.17, "stable_charges": null, "transition_levels": [{"charges": "+1/-1", "above_valence_band_eV": null, "below_conduction_band_eV": null}]}, "structure": {"cell": {"a": 6.399, "c": 8.996}, "sites": [["Na", "2a", 0, 0, 0], ["In", "2c", 0, 0.5, 0.25], ["Sn", "2b", 0, 0, 0.5], ["S", "8g", 0.2242, 0.2227, 0.3563]], "relaxed_in": "r²SCAN+rVV10", "starting_structure": "a calculated one from the Alexandria database"}, "ground_state": {"method": "r²SCAN+rVV10", "program": "our DFT code", "energy_above_hull_meV_per_atom": 81, "magnetic_order": "none"}, "notes_on_the_results": {"notes": ["As the Fermi level rises through the gap, the defect's charge seems to go from +1 to −1. (+1/−1) isn't settled: at a charge of 0, the study in r²SCAN, with self-interaction taken out, traps its electron, and the hybrid binds it less than that study does, and by under 0.6 eV if at all, on a structure from that study. Whatever that state's energy, the charges +1 and −1 cross 2.56 eV above the valence-band top and 0.62 eV below the conduction-band bottom, so the donor level is at least that deep. The charge of −1 may not be stable at all, since the state at a charge of 0 may lie lower.", "Counting from the valence-band top, the study from r²SCAN+rVV10's energies, in the same gap, has (+1/0) at 2.17 eV; (0/−1) unsettled at 2.73 eV. That study's energy at a charge of 0 isn't plain r²SCAN's, whose self-interaction tends to spread a carrier. The trapped electron's energy is taken from its orbital, as calculated in the same structure without that carrier. Not all of that study's levels are settled.", "At a charge of +1, it has 1 S at 1.36 Å. At a charge of −1, it has 1 In at 1.75 Å.", "With self-interaction taken out, the study in r²SCAN traps an electron 1.01 eV from the conduction-band bottom, at a charge of 0. Methods can differ by half an eV or more on such a carrier, even on one structure.", "At a charge of −1 at least one starting structure didn't settle, or rearranged the whole cell, and is left out.", "These further numbers aren't settled. A state at a charge of 0 isn't counted, since a carrier is bound less than in r²SCAN with its self-interaction taken out. If it is counted, then by HSE06's own states, at +1, 0 and −1, the metastable (+1/0) lies 0.54 eV below the conduction-band bottom.", "HSE06 often makes so wide a gap too narrow, by a few tenths of an eV or, in the widest, by over 2 eV, so levels may lie further from one edge or both than is given, and one just inside the true gap may be missed.", "The remaining notes are on the crystal's structure and ground state.", "The crystal lies 81 meV per atom above another structure of this formula, one from our own calculations in space group P2/m."], "on_the_method": {"known_error": "This sort of defect wasn't checked systematically, but donors' levels deeper than 0.1 eV were 0.3 eV from measured ones on average, and anion vacancies' 0.5 eV."}}, "run_times": {"this_property": ["Our DFT code, r²SCAN single point, 2 runs (7 atoms): 8 s (4×4×4 k-mesh) and 12 s (192 k-points) on 4 vCPUs (Intel Xeon).", "Our DFT code, r²SCAN single point with band energies, 3 runs (7 atoms): from 6 s (4×4×4 k-mesh, bands at 3 k-points) to 17 s (4×4×4 k-mesh, bands at 75 k-points) on 4 vCPUs (Intel Xeon), summing to 31 s.", "Our DFT code, HSE06 single point with band energies (7 atoms, 4×4×4 k-mesh, bands at 2 k-points): 33 s on 16 vCPUs (Intel Xeon).", "Our DFT code, r²SCAN DFPT Γ-point phonons, permittivity and Born charges with their ground state (7 atoms, 75 k-points, further k-points of its own for the field's response): 21 s on 16 vCPUs (Intel Xeon).", "pydefect, finite-size charge corrections, 16 runs: 2 to 3 s each on 4 vCPUs (AMD EPYC), summing to 41 s.", "Its runs, timed or not, include those on the perfect crystal, and the semilocal search for the defect's structures."]}}